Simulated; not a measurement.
{"fragment": "CH3OH", "formula": "CH4O", "covered_by": "F*, 14 in the cell, or 13.6 a nm²", "face": "Ir(111)", "about": "Part of a network of reactions for the thermal atomic layer deposition of Ir on itself. The slab was cut from the crystal at rev-vdW-DF2's lattice (a = 3.859 Å), and is 11.1 Å thick, with its lowest 67% of atoms held. In rev-vdW-DF2's tests of this slab with Cl, CO and an adatom, a finer k-mesh than the energies' moved an energy of adsorption by up to 0.02 eV (1.0%), a wider cell (where the site was the same) by 0.05 eV (2.3%), and more held layers by 0.06 eV (2.9%), where the percentages are of those energies' mean size.", "method": "Plane-wave PAW DFT in our DFT code. rev-vdW-DF2 made the structures and vibrations, from starts that learned potentials proposed, and r²SCAN+rVV10, optB88-vdW and RPBE are single points on those structures. optB88-vdW is close kin to rev-vdW-DF2, so their agreement shows little. RPBE has no dispersion, so it binds large fragments too weakly, to the slab and to each other. A star marks what is adsorbed. Energies are electronic, with no zero-point energy unless they say so. PET-MAD ran with D3 dispersion. The slab is Ir96, with its lowest 64 atoms held, in a cell of 1.03 nm² by 27.5 Å, with a dipole correction. Its k-mesh is 2×2 shifted for structures and 3×3 shifted for energies, which are extrapolated from a Gaussian smearing of 0.2 eV. Each energy had a search for lower electronic states. rev-vdW-DF2's also tested for a magnet, and the other methods have spin only where it found one. In a bond or a structure the slab's atoms are marked (s) and the layer's (l), and z is from the slab's highest atom under the layer alone. Atoms count as bonded within 1.22 times the sum of their covalent radii plus 0.1 Å, and hollows of different stacking aren't told apart. Wavenumbers are with the slab held still, so by the reduced mass the stretch of a bond to one of its atoms is too low, by up to about half where that atom is much the lighter. The layer is held still too, so the stretch of a heavy atom's bond to one of its light atoms can be several times too low. The layer's copies are spectators, and whatever the equation names is added to them. Every structure has that same count, which stay whole on the slab but are arranged anew, and its energy is taken against the layer alone, as its own search arranged it, which needn't be the lowest way. What is added can squeeze the spectators into the rest of a small cell, which can cost more than on a wide face at this coverage. Only a metal atom that is added, bare or in a complex, may bond to spectators, and not if one of its ligands is their like. Any other bond to one counts as another species, and so as another step. Whether such a layer would form, or last at a process's temperature, isn't tested here.", "the_layer_alone_in_rev-vdW-DF2": {"copies_by_their_bonds": {"F to 1 Ir": 14}}, "known_errors": ["Against 9 binding energies of H, O and small molecules on Ru, Rh and Ir, derived from measurements, the mean absolute error was 0.33 eV (29% of the mean size) in rev-vdW-DF2, 0.49 (43%) in r²SCAN+rVV10, 0.33 (29%) in optB88-vdW and 0.29 (25%) in RPBE. In rev-vdW-DF2, all of them were too strong. RPBE's error is mostly that of NH₃ and two alkanes, which it binds too weakly or not at all. In rev-vdW-DF2, 7 differences between them of over 0.2 eV (0.61 on average) were 25% off, and 100% had the right sign. So rev-vdW-DF2 missed our pass mark (0.2 eV and 25%, with differences under 50% off and 85% right in sign). Trends between faces are barely tested. No measured case had a halogen, a precursor or a large ligand, or was on Mo or a compound.", "That check is of clean faces. Among spectators only two values were checked, water's binding among O on Ru and CO's barrier to burning among O on Rh (with 0.44 of a layer, against the measured 0.5), and the mean absolute error was 0.18 eV (20% of the mean size) in rev-vdW-DF2, 0.33 (37%) in r²SCAN+rVV10, 0.18 (21%) in optB88-vdW and 0.27 (30%) in RPBE. These are too few for a pass.", "A lower arrangement may exist. A fragment that is no step's reactant has seldom had such a start.", "Of 161 random states and tops on covered faces, a search twice as long from another seed found one lower by over 0.1 eV for 29 (18%), by 1.12 eV at most, and only a higher one for 25. It found one for 1 of the 2 that had none.", "In 14 random cases with no spin in the narrower cells, VASP's r²SCAN+rVV10 gave the saddles' heights over their two ends within 0.008 eV of this program's on average (1.0% of their mean size), and 0.04 eV at worst."], "search": "The learned potential PET-MAD relaxed 72 starts, and then 32 changes to the lowest. Another learned potential relaxed the lowest again. DFT relaxed 3 of the proposed structures.", "reaction": "CH3OH(g) → CH3OH*", "its_energy_eV": {"covered": {"rev-vdW-DF2": -1.97, "r²SCAN+rVV10": -2.32, "optB88-vdW": -2.05, "RPBE": -0.9, "range": "1.42 eV, 78% of their mean size (0.35 eV without RPBE)", "signs": "agree"}, "clean": {"rev-vdW-DF2": -0.71, "r²SCAN+rVV10": -0.9, "optB88-vdW": -0.73, "RPBE": -0.04}}, "rise_from_the_clean_face_eV": {"rev-vdW-DF2": -1.27, "r²SCAN+rVV10": -1.42, "optB88-vdW": -1.32, "RPBE": -0.86, "range": "0.56 eV, 46% of their mean size (0.15 eV without RPBE)", "signs": "agree"}, "in_rev-vdW-DF2": {"bonded": "O to 1 Ir", "bonded_on_the_clean_face": "O to 1 Ir", "bonds_to_the_slab_Å": {"O5–Ir(s)": [2.05]}, "own_bonds_Å": {"C1–H2": 1.1, "C1–H3": 1.09, "C1–H4": 1.1, "C1–O5": 1.46, "O5–H6": 1.01}, "bader_charge_e": 0.3, "bader_charges_e": {"C1": 0.44, "H2": 0.08, "H3": 0.07, "H4": 0.08, "O5": -1.02, "H6": 0.65}, "work_function_eV": {"the_layer_alone": 8.56, "with_it": 7.54}, "wavenumbers_cm-1": "135 139 185 207 255 446 543 934 1102 1121 1383 1403 1412 1428 2968 3017 3066 3072", "to_the_nearest_spectators_Å": ["H6–F(l) 1.58", "O5–F(l) 2.67", "O5–F(l) 2.69"], "structure_Å": "C1 0.00 0.00 3.20; H2 0.71 0.62 3.77; H3 0.50 -0.89 2.82; H4 -0.88 -0.29 3.79; O5 -0.47 0.78 2.06; H6 -0.95 1.62 2.31; Ir(s) -0.36 0.63 0.02; F(l) -1.72 2.96 1.93; F(l) -3.12 0.65 1.89; F(l) 0.99 3.03 1.89"}, "run_times": ["a search for a fragment's layers with the learned potential PET-MAD (118 atoms): 2,085 s on 16 vCPUs (AMD EPYC).", "anneals by molecular dynamics, and relaxations with a learned potential, and not DFT (110 atoms): 94 s on one shared H100.", "relaxations with a learned potential, and not DFT, 2 runs (110 to 116 atoms): 1 s each on one shared H100.", "rev-vdW-DF2 relaxation of a slab in our DFT code, 7 runs (110 to 116 atoms): 66 to 445 s each on 16 vCPUs (AMD EPYC, Intel Xeon).", "rev-vdW-DF2 single point on a slab in our DFT code, with a search for lower electronic states, 3 runs (110 to 116 atoms): 64 to 1,147 s each on 16 vCPUs (AMD EPYC).", "a search for a fragment's poses with the learned potential PET-MAD (102 atoms): 256 s on 16 vCPUs (AMD EPYC).", "a search for a fragment's poses among spectators with the learned potential PET-MAD (116 atoms): 465 s on 16 vCPUs (AMD EPYC).", "r²SCAN+rVV10 single point on a slab in our DFT code, with a search for lower electronic states, 2 runs (110 to 116 atoms): 309 to 593 s each on 16 vCPUs (AMD EPYC, Intel Xeon).", "optB88-vdW single point on a slab in our DFT code, with a search for lower electronic states, 2 runs (110 to 116 atoms): 61 to 98 s each on 16 vCPUs (AMD EPYC).", "RPBE single point on a slab in our DFT code, with a search for lower electronic states, 2 runs (110 to 116 atoms): 54 to 239 s each on 16 vCPUs (AMD EPYC, Intel Xeon).", "rev-vdW-DF2 force constants of an adsorbate by finite differences in our DFT code (116 atoms): 3,219 s on 16 vCPUs (Intel Xeon)."]}